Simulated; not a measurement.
{"formula": "Ca4PtBiO", "space_group": "I4mm", "property": "orbital make-up of the electronic states", "method": {"name": "r²SCAN+rVV10, with Löwdin's projections of the states", "program": "our DFT code", "known_error": "In our tests on 61 crystals, our DFT code and VASP agreed within 0.05 eV on a centre and 1 point on a share nine times in ten, but another choice of orbitals often changes a share by 10 to 60% of itself, and typically moves a centre by 0.1 eV, or by 0.3 for an early metal's d and 0.7 for a metal's p."}, "notes": ["Our DFT code projects the states on free atoms' orbitals, made orthogonal by Löwdin's method, and our own script averages over energy, so counts and shares are approximate.", "A shell's centre is the mean energy of the middle 80% of its filled states, over all its element's atoms, and its marks are the means around their 10% and 90% points. Its count includes its share of the bonds, so a formally empty shell has one too.", "What a shell has below the lowest energy that is counted, as in the 2s bands of N, O and F, is left out, so its count can be short.", "Energies are from the Fermi level, and states are counted down to −12 eV, or −17 for Bi 6s. A shell may have gaps between its marks, so its centre is a mean and needn't be a level. Weight in a distant band can pull a mark far out, and the centre too.", "Densities of states are of both spins, and are converged to about 5%, except beside narrow peaks and in dips. Those at the Fermi level are averaged over about 0.1 eV, so beside a steep edge they take in its tail.", "The empty d shell of Ca is projected on for the shares, and not for the counts.", "The d shell of Ca is wide enough to take in part of the neighbours' states, so its weight at the Fermi level can be too high.", "These states are calculated without spin–orbit coupling, which would split Bi 6p and Pt 5d."], "caution": "Some of these results are doubtful; see the notes after them.", "structure": {"cell": {"a": 4.61, "c": 15.936}, "sites": [["Ca", "2a", 0, 0, 0], ["Ca", "2a", 0, 0, 0.3502], ["Ca", "4b", 0, 0.5, 0.1552], ["Pt", "2a", 0, 0, 0.5288], ["Bi", "2a", 0, 0, 0.8008], ["O", "2a", 0, 0, 0.1459]], "relaxed_in": "r²SCAN+rVV10", "starting_structure": "a calculated one from the Alexandria database"}, "values": {"filled_shells": {"Pt 5d": {"electrons_per_atom": 9.6, "centre_eV": -2.81, "lower_mark_eV": -3.2, "upper_mark_eV": -2.4}, "Bi 6s": {"electrons_per_atom": 1.8, "centre_eV": -10.87, "lower_mark_eV": -11.1, "upper_mark_eV": -10.1}, "Bi 6p": {"electrons_per_atom": 4.9, "centre_eV": -2.23, "lower_mark_eV": -3.4, "upper_mark_eV": -1.3}, "O 2p": {"electrons_per_atom": 5.4, "centre_eV": -4.47, "lower_mark_eV": -5.1, "upper_mark_eV": -3.5}}, "states_at_the_fermi_level_per_eV_per_atom": 0.39, "mean_states_per_eV_per_atom_in_ranges_from_the_fermi_level": {"−1.5 to 0 eV": 0.18, "−0.3 to 0 eV": 0.3, "0 to 0.3 eV": 0.38, "0 to 1.5 eV": 0.45}, "shares_at_the_fermi_level_percent": {"Ca 3d": 47, "Bi 6p": 5, "Pt 5d": 3, "O 2p": 1, "Bi 6s": 1, "the rest": 43}, "states_at_the_fermi_level_per_eV_per_atom_of_its_element": {"Ca 3d": 0.32, "Pt 5d": 0.075, "Bi 6s": 0.022, "Bi 6p": 0.14, "O 2p": 0.038}}, "ground_state": {"method": "r²SCAN+rVV10", "program": "our DFT code", "energy_above_hull_meV_per_atom": 106, "magnetic_order": "none"}, "notes_on_the_results": {"notes": ["Within 1.5 eV of the Fermi level the density of states, per eV and atom and averaged over about 0.1 eV, is highest (0.84) at +1.15 eV. It stays above half of that from +0.98 to +1.43 eV. Unaveraged, it is under 0.002, as in a gap or a very light band, from about −1.08 to −0.73 eV.", "The rest of the states lies in shells that aren't named, such as most elements' outer s, or in no orbital, as between the atoms. At the Fermi level it is so large that the named shells are a poor description. Most metals' empty p shells aren't projected on, so their neighbours' counts and shares take in part of that weight."]}, "run_times": {"this_property": ["Our DFT code, r²SCAN+rVV10 single point with density of states, 2 runs (7 atoms, 8×8×8 k-mesh, 15×15×15 k-mesh for the density of states): 20 to 45 s each on 16 vCPUs.", "Of these, the runs added for the analysis of the shells (methods run: r²SCAN+rVV10) used 5.3 vCPU-minutes.", "Of these, the runs added for the analysis of the Fermi level (methods run: r²SCAN+rVV10) used 12 vCPU-minutes.", "A calculation may also rest on runs that weren't added for it."]}}